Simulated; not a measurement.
{"formula": "Ti2NiPdCu2In2", "space_group": "P-4m2", "property": "relaxed structure and formation energy", "method": {"name": "r²SCAN", "program": "dft", "known_error": "On alloys and other crystals with few anions or none in our tests, it missed measured formation enthalpies by 0.05 eV per atom and volumes by 1.5% on average. Its competing phases and elements may have used any of our builds. Put on one zero, their energies agreed within 0.13 meV per atom in nine of ten, but about one magnetic run in fifty ended in another state."}, "notes": ["A learned potential took the relaxation's first steps, and DFT finished it. No distortion of lower symmetry was looked for, except any that an order of spins or orbitals brings, so the crystal may be unstable against one.", "The hull is built from a list of measured and predicted phases of these elements, in the same method. Most of those were relaxed by a learned potential and then loosely by DFT, which in a few left the potential's cell as it was.", "In our tests the cohesive energies of 22 transition metals missed by 0.4 eV per atom on average, and a compound carries its elements' errors in proportion.", "The states at the Fermi level are averaged over about 0.1 eV.", "A label such as Cu1 counts that element's sites, in the structure's order.", "Our list of phases has no other structure of this formula, so none was compared."], "structure": {"cell": {"a": 4.368, "c": 6.306}, "sites": [["Ti", "2g", 0, 0.5, 0.2386], ["Ni", "1a", 0, 0, 0], ["Pd", "1c", 0.5, 0.5, 0.5], ["Cu", "1b", 0.5, 0.5, 0], ["Cu", "1d", 0, 0, 0.5], ["In", "2g", 0, 0.5, 0.758]], "relaxed_in": "r²SCAN", "before_relaxation": {"source": "a calculated one from the Open Quantum Materials Database", "space_group": "P-4m2", "cell": {"a": 4.408, "c": 6.306}, "sites": [["Ti", "2g", 0, 0.5, 0.2371], ["Ni", "1a", 0, 0, 0], ["Pd", "1c", 0.5, 0.5, 0.5], ["Cu", "1b", 0.5, 0.5, 0], ["Cu", "1d", 0, 0, 0.5], ["In", "2g", 0, 0.5, 0.7569]]}}, "values": {"formation_energy_eV_per_atom": -0.34, "energy_above_hull_meV_per_atom": 26, "cohesive_energy_eV_per_atom": 4.18, "band_gap_eV": 0.0, "states_at_fermi_level_per_eV_per_atom": 0.46, "unenhanced_sommerfeld_coefficient_mJ_per_K2_per_mol_of_atoms": 1.09, "density_g_per_cm3": 8.52, "volume_Å3_per_atom": 15.04, "magnetic_order": "none", "dimensions_of_bonding": 3, "is_polar": false, "nearest_neighbours_Å": {"Ti–Cu": 2.65, "Ti–Ni": 2.65, "Cu–In": 2.66, "Ni–In": 2.66, "Pd–In": 2.72}, "neighbours": {"Ti": "2 Ni at 2.65 Å, 4 Cu (2 at 2.65 and 2 at 2.74 Å), 2 Pd at 2.74 Å and 6 In (1 at 3.03, 4 at 3.09 and 1 at 3.28 Å)", "Ni": "4 Ti at 2.65 Å, 4 In at 2.66 Å and 6 Cu (4 at 3.09 and 2 at 3.15 Å)", "Pd": "4 In at 2.72 Å, 4 Ti at 2.74 Å and 6 Cu (4 at 3.09 and 2 at 3.15 Å)", "Cu1": "4 Ti at 2.65 Å, 4 In at 2.66 Å, 4 Ni at 3.09 Å and 2 Pd at 3.15 Å", "Cu2": "4 In at 2.72 Å, 4 Ti at 2.74 Å, 4 Pd at 3.09 Å and 2 Ni at 3.15 Å", "In": "2 Ni at 2.66 Å, 4 Cu (2 at 2.66 and 2 at 2.72 Å), 2 Pd at 2.72 Å and 6 Ti (1 at 3.03, 4 at 3.09 and 1 at 3.28 Å)"}, "lowest_mixture_of_other_formulas": [{"formula": "Ti2Ni2In", "space_group": "P4_2/mnm", "share_of_atoms": 0.312, "formation_energy_eV_per_atom": -0.444, "structure_is_from": "the Materials Project"}, {"formula": "Pd2In3", "space_group": "P-3m1", "share_of_atoms": 0.26, "formation_energy_eV_per_atom": -0.556, "structure_is_from": "the Materials Project"}, {"formula": "TiCu4", "space_group": "Pnma", "share_of_atoms": 0.208, "formation_energy_eV_per_atom": -0.091, "structure_is_from": "the Materials Project"}, {"formula": "Ti2Cu2In", "space_group": "P4_2/mnm", "share_of_atoms": 0.156, "formation_energy_eV_per_atom": -0.223, "structure_is_by_analogy": true}, {"formula": "TiPdCu", "space_group": "Pnma", "share_of_atoms": 0.062, "formation_energy_eV_per_atom": -0.456, "structure_is_by_analogy": true}], "energy_above_that_mixture_meV_per_atom": 26}, "notes_on_the_results": {"notes": ["The formation energy is relative to ω-Ti (lower in r²SCAN than its usual form), ferromagnetic fcc Ni, fcc Pd (ferromagnetic in r²SCAN, unlike the real metal; the moments lower that metal by about 10 meV per Pd atom), fcc Cu and tetragonal In.", "No lower state came from starting with parallel or opposed spins."]}, "run_times": {"relaxation_and_ground_state": ["The learned potential PET-OMat, first guess at the structure, which DFT may not use (8 atoms): 10 s on 4 vCPUs (AMD EPYC).", "r²SCAN single point, 9 runs: from 10 s (8 atoms, 72 k-points, spin-polarised) to 45 s (16 atoms, 128 k-points, spin-polarised, light settings) on 4 vCPUs (AMD EPYC), summing to 3.7 min.", "r²SCAN single point, 2 runs (16 atoms, 128 k-points, spin-polarised, light settings): 14 to 19 s each on 16 vCPUs (AMD EPYC).", "r²SCAN relaxation (8 atoms, 294 k-points, 5 steps): 26 s on 4 vCPUs (AMD EPYC).", "r²SCAN single point with band energies (8 atoms, 392 k-points, bands at 186 k-points): 36 s on 4 vCPUs (AMD EPYC).", "Together these used 28 vCPU-minutes."]}}